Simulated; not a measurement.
{"formula": "Ca2AlTaO6", "space_group": "P2_1/c", "property": "infrared spectrum", "method": {"name": "r²SCAN, from the harmonic vibrations at Γ and the Born charges", "program": "dft", "known_error": "In our tests of r²SCAN on 200 measured infrared and Raman lines of 41 crystals, half of the frequencies were within 1.6% and nine in ten within 7%, soft ones worst, but no intensity was compared with a measurement."}, "notes": ["By symmetry, the optical modes are 12Ag + 12Bg, seen in Raman spectra alone; and 17Au + 16Bu, seen in infrared spectra alone.", "The lines are at their harmonic, transverse frequencies. Stability away from Γ wasn't calculated. Only some are described one by one, mostly the strongest. Intensities are areas, averaged over directions and for a mole of the formula as it's written. A relative one has the largest as 100, and is null where symmetry forbids the line. Brackets give the direction of the field that is absorbed. Only the main shares of the kinetic energy are given. A line with no motion named may still stretch bonds.", "The values leave out spin–orbit coupling.", "The remaining notes are on the crystal's structure and ground state.", "In a wide-gap oxide of Ti, V, Nb, Ta, Mo or W, the gap in r²SCAN is typically 0 to 15% below the measured edge of absorption, by our tests."], "caution": "Some of these results are doubtful; see the notes after them.", "structure": {"cell": {"a": 5.362, "b": 5.424, "c": 9.298, "beta": 125.08}, "sites": [["Ca", "4e", 0.2416, 0.0359, 0.749], ["Al", "2a", 0, 0, 0], ["Ta", "2d", 0.5, 0, 0.5], ["O", "4e", 0.1707, 0.2174, 0.4628], ["O", "4e", 0.2449, 0.7091, 0.4622], ["O", "4e", 0.317, 0.0162, 0.2451]], "relaxed_in": "r²SCAN", "starting_structure": "a calculated one from the Open Quantum Materials Database"}, "values": {"infrared_active_lines": 33, "strongest_line_cm-1": 273, "its_intensity_km_per_mol": 1349, "total_intensity_km_per_mol": 10553, "highest_polar_longitudinal_frequency_cm-1": 793, "lines": [{"frequency_cm-1": 106, "symmetry": "Au (∥ b)", "relative_intensity": 0, "raman_active": false, "kinetic_energy": "Ta 69%, Ca 19%"}, {"frequency_cm-1": 272, "symmetry": "Au (∥ b)", "relative_intensity": 89, "raman_active": false, "kinetic_energy": "O 61%, Ta 30%"}, {"frequency_cm-1": 273, "symmetry": "Bu (⊥ b)", "relative_intensity": 100, "raman_active": false, "kinetic_energy": "O 62%, Ta 32%"}, {"frequency_cm-1": 281, "symmetry": "Bu (⊥ b)", "relative_intensity": 84, "raman_active": false, "kinetic_energy": "O 71%, Ta 21%"}, {"frequency_cm-1": 429, "symmetry": "Bu (⊥ b)", "relative_intensity": 50, "raman_active": false, "kinetic_energy": "Al 86%", "motion": "stretches Al–O"}, {"frequency_cm-1": 437, "symmetry": "Bu (⊥ b)", "relative_intensity": 49, "raman_active": false, "kinetic_energy": "Al 83%", "motion": "stretches Al–O"}, {"frequency_cm-1": 628, "symmetry": "Au (∥ b)", "relative_intensity": 47, "raman_active": false, "kinetic_energy": "O 98%", "motion": "stretches Ta–O"}, {"frequency_cm-1": 641, "symmetry": "Bu (⊥ b)", "relative_intensity": 55, "raman_active": false, "kinetic_energy": "O 98%", "motion": "stretches Ta–O and Al–O"}, {"frequency_cm-1": 646, "symmetry": "Bu (⊥ b)", "relative_intensity": 48, "raman_active": false, "kinetic_energy": "O 98%", "motion": "stretches Ta–O"}, {"frequency_cm-1": 851, "symmetry": "Ag", "relative_intensity": null, "raman_active": true, "kinetic_energy": "O 100%", "motion": "stretches Ta–O and Al–O"}], "all_absorbing_lines_cm-1": [106, 110, 158, 162, 178, 188, 193, 216, 218, 272, 273, 281, 283, 288, 292, 325, 331, 342, 343, 362, 394, 429, 429, 437, 482, 486, 533, 618, 628, 634, 640, 641, 646], "their_relative_intensities": [0, 1, 1, 0, 21, 21, 23, 15, 16, 89, 100, 84, 2, 18, 3, 3, 17, 28, 16, 12, 8, 45, 50, 49, 4, 0, 0, 1, 47, 5, 1, 55, 48]}, "ground_state": {"method": "r²SCAN", "program": "dft", "energy_above_hull_meV_per_atom": 0, "magnetic_order": "none"}, "notes_on_the_results": {"notes": ["The second strongest line, at 272 cm⁻¹, is 89% as strong as the strongest, so a small error could make them change places.", "The Born charges, as means over directions and each element's atoms, are 2.46 for Ca, 3.81 for Al, 6.05 for Ta and −2.46 for O."]}, "run_times": {"this_property": ["r²SCAN DFPT Γ-point phonons, permittivity and Born charges with their ground state (20 atoms, 36 k-points, 144-point k-mesh for the field's response in a reduced basis): 6.6 min on 16 vCPUs (AMD EPYC)."]}}